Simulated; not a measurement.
{"formula": "CoV3O8", "space_group": "P1", "property": "magnetic ground state among collinear orders", "method": {"name": "r²SCAN+U (U = 2.3 eV on Co and 1 eV on V)", "program": "dft", "known_error": "On oxides and halides with a U in our tests, it told rightly whether a magnet has a net moment or is an antiferromagnet in 158 of 184, missed measured ordered moments by 0.3 μB on average, and gave an order to 10 of 11 that really have none. Its competing phases and elements may have used any of our builds. Put on one zero, their energies agreed within 0.13 meV per atom in nine of ten, but about one magnetic run in fifty ended in another state."}, "notes": ["The moments are spins alone, and a site's is that within a sphere whose radius is about 0.4 of its atom's shortest bond.", "A label such as V3 counts that element's sites, in the structure's order.", "In our tests on oxides, the gap in r²SCAN with a U missed measured ones by 0.5 eV on average, and was about as often too wide as too narrow."], "caution": "Some of these results are doubtful; see the notes after them.", "structure": {"cell": {"a": 5.773, "b": 5.72, "c": 7.887, "alpha": 89.59, "beta": 89.69, "gamma": 89.62}, "sites": [["Co", "1a", 0, 0, 0], ["V", "1a", 0.0093, 0.5026, 0.7467], ["V", "1a", 0.4973, 0.9346, 0.2516], ["V", "1a", 0.5101, 0.4319, 0.4993], ["O", "1a", 0.0185, 0.772, 0.8229], ["O", "1a", 0.034, 0.3064, 0.901], ["O", "1a", 0.2367, 0.4649, 0.5965], ["O", "1a", 0.2349, 0.9484, 0.1676], ["O", "1a", 0.5204, 0.1483, 0.4122], ["O", "1a", 0.5418, 0.6545, 0.3458], ["O", "1a", 0.6998, 0.9797, 0.1059], ["O", "1a", 0.7432, 0.4595, 0.6409]], "relaxed_in": "r²SCAN+U (U = 2.3 eV on Co and 1 eV on V)", "starting_structure": "a calculated one from the Materials Project"}, "values": {"magnetic_order": "antiferromagnetic", "kind_of_order_is_decided_in_this_method": true, "net_moment_μB_per_formula_unit": 0.0, "site_moments_μB": {"Co": [2.48, -2.48], "V3": [0.62, -0.62]}, "list_of_orders": [{"order": "the ground state's order (spins opposed in none of the Co–V3 pairs at 5.44 Å, all at 5.49 Å and all of the Co–Co pairs at 5.72 Å)", "energy_meV_per_magnetic_atom": -6.8}, {"order": "spins opposed in half of the Co–V3 pairs at 5.44 Å, all at 5.49 Å and all of the Co–Co pairs at 5.72 Å", "energy_meV_per_magnetic_atom": -6.5}, {"order": "spins opposed in half of the Co–V3 pairs at 5.44 Å, none at 5.49 Å and all of the Co–Co pairs at 5.72 Å", "energy_meV_per_magnetic_atom": -6.1}, {"order": "spins opposed in all of the Co–V3 pairs at 5.44 Å, none at 5.49 Å and all of the Co–Co pairs at 5.72 Å", "energy_meV_per_magnetic_atom": -6.0}, {"order": "parallel spins", "energy_meV_per_magnetic_atom": 0}]}, "ground_state": {"method": "r²SCAN+U", "program": "dft", "energy_above_hull_meV_per_atom": 78}, "notes_on_the_results": {"notes": ["By their coarse meshes of k-points, the list's energies can be several meV off.", "The crystal's relaxation moved far from the starting structure.", "The crystal lies 78 meV per atom above another structure of this formula, one from the Materials Project in space group Iba2.", "Spins are parallel out to 5.44 Å, and opposed in all of the Co–V3 pairs at 5.49 Å and in all at 5.54 Å. The spins form alternating (110) layers, 4.1 Å apart.", "This is the lowest state found from 21 collinear starts. The list's distances and energies, per magnetic atom, are from rougher runs with fewer k-points, on the structure relaxed from parallel spins. With the full k-points, and relaxed only where that promised a gain, this state lies 6.8 meV per magnetic atom below parallel spins. Relaxing this order promised next to no gain, so its structure is the one to which the parallel start relaxed. In rougher runs, whose k-points may differ, another magnetic order lies only 3.5 meV per magnetic atom above the one that is given, and has a gap in r²SCAN+U that is about 0.5 eV narrower. The list leaves out further states, from −6.0 up. The atoms that count as magnetic here are all of the Co and 1/3 of the V.", "The electrons with a U may settle in several states, and this is the lowest that a search found in this cell."]}}